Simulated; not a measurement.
{"formula": "Mn2Pd3Ag", "space_group": "P4/mmm", "property": "magnetocrystalline anisotropy and orbital moments", "method": {"name": "r²SCAN with spin–orbit coupling, in the projected form, by second variation, summed by tetrahedra", "program": "dft", "known_error": "On 20 ferromagnetic metals in our tests, given their measured structures and orders, it had the measured easy direction for 16 and the anisotropy constant within a factor of two for 10, but another order can reverse its sign. r²SCAN has no unique form for spins that can tilt. On 60 random magnets with small cells, in the DFT code but with smearing, older PAW data and coarser k-meshes, the spin–orbit part in its multicollinear form, which we trust less, differed from the projected form's by a median of 21%, and had the other sign for 6. In the projected form, second variation came within 10% of self-consistent runs for 56 of the 58 of those that had both."}, "notes": ["In the calculated order, spins are opposed in all of the Mn–Mn pairs at 2.87 Å and in none at 3.63 Å. The real crystal's pattern can be another.", "The anisotropy is for 0 K, and includes the dipolar energy. We haven't tested the orbital moments against measurements.", "The remaining notes are on the crystal's structure and ground state.", "r²SCAN can give a metal moments that are too large, or that the real one lacks, and can choose the wrong order.", "r²SCAN's large moments on Mn made several metals' volumes over 5% too large in our tests."], "values": {"anisotropy_constant_MJ_per_m3": -0.68, "anisotropy_energy_meV_per_magnetic_atom": -0.19, "easy_plane_at_right_angles_to": "c", "direction_is_clear_of_the_k_point_error": true, "orbital_moments_μB": {"spins along c": {"Mn": 0.014, "Ag": 0.002}, "spins along a": {"Mn": 0.013, "Ag": 0.003}}}, "structure": {"cell": {"a": 2.865, "c": 11.105}, "sites": [["Mn", "2g", 0, 0, 0.1634], ["Pd", "1c", 0.5, 0.5, 0], ["Pd", "2h", 0.5, 0.5, 0.3179], ["Ag", "1b", 0, 0, 0.5]], "relaxed_in": "r²SCAN", "starting_structure": "a calculated one from the Alexandria database"}, "ground_state": {"method": "r²SCAN", "program": "dft", "energy_above_hull_meV_per_atom": 5, "magnetic_order": "antiferromagnetic"}, "notes_on_the_results": {"notes": ["Spin–orbit coupling is added to the collinear state by second variation. In r²SCAN the spin moments within atomic spheres are Mn ±4.10 μB.", "The spins lie in the plane at right angles to c. Along c they cost 0.194 meV per magnetic atom more, so K = −0.68 MJ/m³, to within about 0.02 from the k-points and how they are summed.", "In meV per magnetic atom, the energy along a less that along c is made of −0.291 from spin–orbit coupling in second variation with smearing, +0.000 from removing the smearing and +0.097 from the dipolar fields between the atoms (without a sample's shape). Half the change in each element's spin–orbit energy is Mn −0.115, Pd −0.159, Ag −0.013. That splits what two elements cause together equally between them, and would add up to the first part if second order were exact.", "Orbital moments are means over a site's atoms, projected on orthogonalised (Löwdin) atomic orbitals, in second variation, and positive where parallel to the atom's spin.", "The dipolar part is summed over the spin density of the run without spin–orbit coupling. It leaves out each atom's field on itself, taking an atom to be all the points that lie nearest to it.", "In its projected form, r²SCAN sees the spin density only along the direction that is being tested, so a tilt of the spins away from that direction has no exchange field.", "The finest k-mesh has 1,600 points. The directions' energies are summed on it by tetrahedra, which have no smearing but converge more slowly with the k-mesh. The density, the spin and orbital moments and the elements' shares have a Gaussian smearing of 0.1 eV. The PAW data and the cutoff, of 528 eV, are the defaults of the DFT code."]}, "run_times": {"this_property": ["r²SCAN single point (12 atoms, 200 k-points, spin-polarised): 24 s on 4 vCPUs (Intel Xeon).", "NumPy and SciPy, dipolar sum over the spin density: 8 s on 4 vCPUs (Intel Xeon).", "r²SCAN single point with force-theorem magnetic anisotropy, continued from the converged state (12 atoms, 200 k-points, 1,600-point k-mesh for the non-self-consistent bands, spin-polarised): 3.9 min on 4 vCPUs (Intel Xeon).", "Together these used 18 vCPU-minutes."]}}